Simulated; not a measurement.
{"formula": "Sc2Nb4Al3C3", "space_group": "C2/c", "property": "orbital make-up of the electronic states", "method": {"name": "r²SCAN, with Löwdin's projections of the states", "program": "our DFT code", "known_error": "In our tests on 61 crystals, our DFT code and VASP agreed within 0.05 eV on a centre and 1 point on a share nine times in ten, but another choice of orbitals often changes a share by 10 to 60% of itself, and typically moves a centre by 0.1 eV, or by 0.3 for an early metal's d and 0.7 for a metal's p."}, "notes": ["Our DFT code projects the states on free atoms' orbitals, made orthogonal by Löwdin's method, and our own script averages over energy, so counts and shares are approximate.", "A shell's centre is the mean energy of the middle 80% of its filled states, over all its element's atoms, and its marks are the means around their 10% and 90% points. Its count includes its share of the bonds, so a formally empty shell has one too.", "Energies are from the Fermi level, and states are counted down to −17 eV. A shell may have gaps between its marks, so its centre is a mean and needn't be a level. Weight in a distant band can pull a mark far out, and the centre too.", "Densities of states are of both spins, and are converged to about 5%, except beside narrow peaks and in dips. Those at the Fermi level are averaged over about 0.1 eV, so beside a steep edge they take in its tail.", "The rest of the states lies in shells that aren't named, such as most elements' outer s, or in no orbital, as between the atoms. Most metals' empty p shells aren't projected on, so their neighbours' counts and shares take in part of that weight.", "The d shell of Sc is wide enough to take in part of the neighbours' states, so its weight in the filled states and at the Fermi level can be too high."], "values": {"filled_shells": {"Sc 3d": {"electrons_per_atom": 1.7, "centre_eV": -2.35, "lower_mark_eV": null, "upper_mark_eV": -0.4}, "Nb 4d": {"electrons_per_atom": 4.1, "centre_eV": -3.06, "lower_mark_eV": null, "upper_mark_eV": -0.7}, "Al 3p": {"electrons_per_atom": 2.4, "centre_eV": -3.0, "lower_mark_eV": -6.7, "upper_mark_eV": -1.1}, "C 2p": {"electrons_per_atom": 3.2, "centre_eV": -3.99, "lower_mark_eV": -5.3, "upper_mark_eV": -2.4}}, "states_at_the_fermi_level_per_eV_per_atom": 0.53, "mean_states_per_eV_per_atom_in_ranges_from_the_fermi_level": {"−1.5 to 0 eV": 0.41, "−0.3 to 0 eV": 0.36, "0 to 0.3 eV": 0.52, "0 to 1.5 eV": 0.5}, "shares_at_the_fermi_level_percent": {"Nb 4d": 52, "Sc 3d": 25, "Al 3p": 11, "C 2p": 5, "the rest": 8}, "states_at_the_fermi_level_per_eV_per_atom_of_its_element": {"Sc 3d": 0.79, "Nb 4d": 0.83, "Al 3p": 0.22, "C 2p": 0.11}}, "structure": {"cell": {"a": 9.55, "b": 5.512, "c": 14.422, "beta": 103.23}, "sites": [["Sc", "8f", 0.0451, 0.0802, 0.8991], ["Nb", "8f", 0.1114, 0.4085, 0.0821], ["Nb", "8f", 0.2257, 0.4199, 0.418], ["Al", "4e", 0, 0.4359, 0.25], ["Al", "8f", 0.2399, 0.154, 0.2513], ["C", "4c", 0.25, 0.25, 0], ["C", "8f", 0.0846, 0.2536, 0.5]], "relaxed_in": "r²SCAN", "starting_structure": "a calculated one from the Open Quantum Materials Database"}, "ground_state": {"method": "r²SCAN", "program": "our DFT code", "energy_above_hull_meV_per_atom": 0, "magnetic_order": "none"}, "notes_on_the_results": {"notes": ["Part of Sc 3d lies far down, among the s bands, which pull its lower mark down to −6.9 eV, so that isn't given as a value.", "Part of Nb 4d lies far down, among the s bands, which pull its lower mark down to −7.3 eV, so that isn't given as a value.", "Within 1.5 eV of the Fermi level the density of states, per eV and atom and averaged over about 0.1 eV, is highest (0.73) at the lower end of that range. Within 1.5 eV of the Fermi level it is lowest (0.27) at −0.30 eV."]}, "run_times": {"this_property": ["Our DFT code, r²SCAN single point with density of states (24 atoms, 8×8×8 k-mesh, 14×14×14 k-mesh for the density of states): 4.3 min on 16 vCPUs (AMD EPYC)."]}}